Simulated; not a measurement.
{"formula": "Cs2SrAs2O6", "space_group": "R-3m", "property": "refractive index and optical absorption", "method": {"name": "r²SCAN by independent particles, moved to HSE06's gap, without excitons, local fields, phonons or spin–orbit coupling", "program": "dft", "known_error": "In our tests on 54 crystals with direct gaps over 1.2 eV, it missed the refractive index measured below the gap by 3% on average, while Abbe numbers were about a quarter too high, and absorption near the edge was often only half the measured."}, "notes": ["Coordinates of k are in the reciprocal axes of the conventional cell.", "The remaining notes are on the crystal's structure and ground state.", "The gap in r²SCAN is typically 20 to 30% too narrow, by our tests."], "values": {"refractive_index_at_long_wavelengths": 1.75, "electronic_permittivity": 3.06, "refractive_index_at_589_nm": 1.78, "refractive_index_at_589_nm_by_polarisation": {"across c": 1.77, "along c": 1.8}, "birefringence_at_long_wavelengths": 0.017, "birefringence_at_589_nm": 0.029, "abbe_number": 38, "onset_of_direct_absorption_at_1_per_μm_eV": 5.08, "onset_above_band_gap_eV": 0.02, "onset_of_direct_absorption_at_10_per_μm_eV": 5.54, "direct_absorption_at_589_nm_per_μm": 0, "efficiency_of_an_ideal_solar_cell_0.5_μm_thick_by_direct_absorption_percent": 0.0}, "structure": {"cell": {"a": 6.343, "c": 18.659}, "sites": [["Cs", "6c", 0, 0, 0.2283], ["Sr", "3a", 0, 0, 0], ["As", "6c", 0, 0, 0.4347], ["O", "18h", 0.1473, 0.8527, 0.5907]], "relaxed_in": "r²SCAN", "starting_structure": "a calculated one from the Alexandria database"}, "ground_state": {"method": "r²SCAN", "program": "dft", "energy_above_hull_meV_per_atom": 22, "magnetic_order": "none"}, "notes_on_the_results": {"notes": ["Every transition is moved up by 0.94 eV, which makes the least direct gap 5.06 eV, as in HSE06. That is also its band gap.", "The transition across r²SCAN's least direct gap, at the zone-boundary point k = (0, 0, 1.5), is allowed: its Kane energy 2|p|²/m is 2.28 eV, as a mean over polarisations (0.00 across c and 6.8 along c).", "Some polarisation reaches 1 per μm at 5.06 eV, and at 5.58 eV all of them do, a spread of 0.52 eV. By axis, it is first reached at 5.58 eV across c and 5.06 eV along c.", "Up to 12 eV, the mean ε₂, smoothed by 0.1 eV, has 5 peaks, of which the lowest in energy and the most prominent are 2.8 at 5.9 eV, 2.6 at 7.5 eV, 3.3 at 8.9 eV and 3.5 at 9.6 eV.", "The onsets share the error of HSE06's gap. In our tests on crystals other than halides to which it gave 4 to 6 eV, HSE06 missed 14 measured band gaps by 0.4 eV on average, nearly always too narrow, and 28 edges of absorption by as much, either way.", "The remaining notes are on the crystal's structure and ground state.", "The crystal's relaxation began in space group C2/m with 11 atoms in the primitive cell, and ended within 0.03 Å of the higher symmetry of space group R-3m."]}, "run_times": {"this_property": ["HSE06 single point with band energies (11 atoms, 3×3×3 k-mesh, bands at 6 k-points): 16 s on 16 vCPUs (Intel Xeon).", "r²SCAN single point with independent-particle optics (11 atoms, 100 k-points, 95 bands, k·p interpolation between the k-points): 86 s on 4 vCPUs (Intel Xeon).", "r²SCAN single point with independent-particle optics (11 atoms, 100 k-points, 1 k-point for the optics, 28 empty bands): 32 s on 4 vCPUs (Intel Xeon).", "Together these used 12 vCPU-minutes."]}}